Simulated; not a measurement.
{"formula": "Cs2BaHgBr6", "space_group": "P2_1/c", "property": "electric field gradients and quadrupole couplings", "method": {"name": "r²SCAN+rVV10", "program": "dft", "known_error": "These runs use's own PAW data, which differ from the ground state's."}, "notes": ["The gradients are for atoms at rest. Vzz is the tensor's principal value of largest size. A coupling is the size of eQVzz/h, for the isotope's tabulated quadrupole moment Q (Stone, IAEA, INDC(NDS)-0833, 2021). A site's number counts its element's sites in the structure's order.", "Spin–orbit coupling is left out, which can move the gradients at and beside Hg. In our tests it moved some heavy elements' by next to nothing, and Bi's in Bi₂Se₃ by over half.", "We haven't compared a gradient at Hg with measurement, so the known error doesn't cover it.", "The remaining notes are on the crystal's structure and ground state.", "The gap of a halide in r²SCAN+rVV10 is typically 25 to 35% too narrow, by our tests."], "caution": "Some of these results are doubtful; see the notes after them.", "values": {"sites": {"Cs": {"Vzz_1e21_V_per_m2": -2.77, "asymmetry": 0.83, "isotope": "133Cs", "quadrupole_coupling_size_MHz": 0.229, "highest_NQR_line_MHz": 0.045}, "Ba": {"Vzz_1e21_V_per_m2": 1.59, "asymmetry": 0.78, "isotope": "137Ba", "quadrupole_coupling_size_MHz": 9.07, "highest_NQR_line_MHz": 4.97}, "Hg": {"Vzz_1e21_V_per_m2": -2.33, "asymmetry": 0.62, "Vzz_axis": "at 22° to its shortest bond (to Br)", "isotope": "201Hg", "quadrupole_coupling_size_MHz": 21.8, "highest_NQR_line_MHz": 11.6}, "Br1": {"Vzz_1e21_V_per_m2": 18.6, "asymmetry": 0.1, "isotope": "79Br", "quadrupole_coupling_size_MHz": 139, "highest_NQR_line_MHz": 69.6}, "Br2": {"Vzz_1e21_V_per_m2": 19.6, "asymmetry": 0.07, "isotope": "79Br", "quadrupole_coupling_size_MHz": 146, "highest_NQR_line_MHz": 73.1}, "Br3": {"Vzz_1e21_V_per_m2": 18.3, "asymmetry": 0.12, "isotope": "79Br", "quadrupole_coupling_size_MHz": 137, "highest_NQR_line_MHz": 68.5}}}, "structure": {"cell": {"a": 7.943, "b": 8.364, "c": 14.068, "beta": 123.64}, "sites": [["Cs", "4e", 0.2753, 0.0684, 0.7522], ["Ba", "2a", 0, 0, 0], ["Hg", "2d", 0.5, 0, 0.5], ["Br", "4e", 0.1957, 0.005, 0.2649], ["Br", "4e", 0.2425, 0.681, 0.0349], ["Br", "4e", 0.3589, 0.2121, 0.0368]], "relaxed_in": "r²SCAN+rVV10", "starting_structure": "a calculated one from the Alexandria database"}, "ground_state": {"method": "r²SCAN+rVV10", "program": "dft", "energy_above_hull_meV_per_atom": 61, "magnetic_order": "none"}, "notes_on_the_results": {"notes": ["Where the asymmetry is near 1, Vzz's sign and axis say little."]}, "run_times": {"this_property": ["r²SCAN+rVV10 single point with electric field gradients (20 atoms, 60 k-points): 59 s on 4 vCPUs (Intel Xeon)."]}}